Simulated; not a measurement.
{"material": "amorphous Hf₃₄Ti₂₇La₂₁Ba₁₈ oxide", "family": "amorphous high-κ oxides", "design": {"base": "Hf", "second": "La", "second_percent": 21, "third": "Ti", "third_percent": 27, "fourth": "Ba", "fourth_percent": 18, "nitrogen": 0}, "nominal_atomic_percent": {"Ba": 6.63, "Hf": 12.52, "La": 7.73, "O": 63.17, "Ti": 9.94}, "method": "One cell of this glass, which learned potentials quenched from the melt and DFT then relaxed. One cell's values scatter about the glass's. Springs kept the hot anions from pairing. So fast a quench leaves more disorder than a real glass has, and the composition may really crystallise or unmix. VASP then calculated the cells in r²SCAN+rVV10 at one k-point, without spin. A cell counts as relaxed if no force is over 0.15 eV/Å. A learned potential proposes how the ions follow a strain or a field, and directions in which it slides are pinned. That can leave one cell's modulus a fifth too high. The moduli are Voigt's averages, an upper bound. Neighbours are counted within 1.32 times the cation's usual distance to its three nearest anions, and their means are over the cations. The mean bond length averages each kind of bond's median. The formation energy is from the elements' crystals and molecules, whose runs had their own cutoff and k-meshes, with no correction. The electrons' responses are plain r²SCAN's. The spectrum is of independent electrons on a finer mesh, with the empty bands raised by HSE06's shift. Tauc's line is fitted where α is 30,000 to 200,000 per cm, and no gap is given where it ends well below the cells' lowest transitions. The index is at 633 nm, from ε∞ in a finite field, with that spectrum's dispersion.", "check_against_measurements": {"summary": "Against measurements on dense films and bulk glasses of oxides and oxynitrides, this method's mean error, and its root-mean-square error in a change, were: density 1% low and 5% (45 cases); Young's modulus 18% low and 21% (29 cases); index 1% high and 3% (34 cases); dielectric constant κ 3% low and 37% (76 cases); Tauc gap 13% low and 23% (31 cases, and 1 with no value). Over amorphous materials of all sorts, they were 1% high and 2% for 50 bond lengths, and 1% high and 13% for 53 coordination numbers. No formation energy or thermal conductivity was compared.", "properties": {"density": {"bar": "met", "least_change_taken_as_resolved": "12%"}, "Young's modulus": {"bar": "missed, with an error in a change of 21% (23% among films), against a bar of 11% and 64% for predicting no change", "least_change_taken_as_resolved": "26%"}, "refractive index": {"bar": "missed, with an error in a change of 4.1% among films, against a bar of 3.5% and 19% for predicting no change", "least_change_taken_as_resolved": "7%"}, "dielectric constant κ": {"bar": "missed, with an error in a change of 37% (45% among films), against a bar of 15% and 90% for predicting no change", "least_change_taken_as_resolved": "57%"}, "Tauc gap": {"bar": "missed, with an error in a change of 23%, against a bar of 9% and 39% for predicting no change", "least_change_taken_as_resolved": "26%"}, "mean bond length": {"bar": "missed, with an error in a change of 2.7% among films, against a bar of 2% and 22% for predicting no change", "least_change_taken_as_resolved": "4%"}, "mean coordination number": {"bar": "missed, with an error in a change of 13% (15% among films), against a bar of 10% and 69% for predicting no change", "least_change_taken_as_resolved": "17%"}}}, "atoms_in_the_cell": {"Ba": 7, "Hf": 13, "La": 8, "O": 65, "Ti": 10}, "density_g_per_cm3": 6.46, "youngs_modulus_gpa": 76.792, "mean_coordination": 6.342, "mean_bond_length_angstrom": 2.308, "formation_energy_ev_per_atom": -3.579, "static_dielectric_constant": 18.886, "refractive_index": 2.037, "tauc_gap_ev": 4.65, "bulk_modulus_gpa": 71.226, "shear_modulus_gpa": 29.081, "electronic_dielectric_constant": 4.016, "hse06_gap_between_levels_at_gamma_ev": 4.898, "failures": [], "structure_from_the_learned_potential": {"cubic_cell_side_angstrom": 11.56, "positions_angstrom": {"Ba": [[2.544, 8.911, 7.647], [10.981, 6.615, 4.207], [4.756, 11.338, 11.197], [7.45, 8.828, 1.59], [10.852, 5.303, 0.301], [2.538, 7.91, 0.271], [6.49, 7.946, 5.769]], "Hf": [[7.183, 4.733, 0.129], [3.237, 2.561, 4.196], [5.847, 1.874, 2.167], [10.939, 2.653, 9.424], [7.131, 2.05, 9.704], [9.352, 0.515, 7.841], [2.455, 3.44, 7.247], [0.24, 6.161, 8.181], [4.95, 10.662, 3.58], [11.084, 3.078, 5.703], [3.789, 3.115, 10.732], [7.281, 1.681, 5.032], [5.303, 5.549, 2.488]], "La": [[10.427, 11.033, 4.539], [5.036, 0.508, 7.327], [4.786, 5.655, 8.478], [2.029, 0.838, 1.608], [9.353, 1.458, 0.776], [11.071, 9.39, 9.883], [8.675, 4.837, 7.532], [3.08, 6.147, 5.135]], "O": [[2.377, 4.245, 0.063], [4.088, 1.097, 3.087], [6.27, 3.914, 1.886], [11.442, 11.426, 0.442], [7.832, 1.873, 3.04], [11.061, 2.713, 11.371], [9.468, 10.644, 2.222], [5.173, 1.666, 9.498], [9.176, 1.491, 9.832], [6.36, 2.548, 6.65], [1.798, 0.852, 4.132], [3.579, 4.452, 3.415], [1.957, 5.447, 7.415], [5.0, 10.059, 8.659], [3.217, 1.773, 6.15], [0.928, 7.372, 9.56], [3.625, 6.147, 1.65], [8.511, 6.204, 11.032], [7.814, 3.813, 4.941], [8.758, 9.083, 10.623], [5.605, 9.007, 11.315], [3.967, 7.556, 9.609], [9.871, 2.587, 7.503], [10.28, 3.197, 3.896], [0.037, 1.094, 6.116], [4.228, 7.19, 6.705], [11.262, 8.523, 0.561], [3.613, 3.706, 8.811], [6.773, 7.444, 8.941], [5.782, 8.908, 3.538], [9.791, 8.958, 5.021], [1.126, 2.509, 8.405], [1.987, 7.987, 4.153], [0.945, 5.614, 2.266], [6.506, 5.297, 6.943], [1.756, 10.265, 9.984], [8.958, 5.634, 3.107], [5.334, 4.442, 10.827], [6.058, 11.39, 2.001], [8.783, 3.78, 1.185], [5.473, 2.753, 4.18], [11.286, 0.385, 9.029], [7.052, 1.729, 0.106], [3.508, 10.382, 5.141], [4.117, 4.232, 6.145], [10.805, 4.925, 6.419], [1.455, 3.548, 5.364], [0.064, 7.665, 6.776], [3.185, 10.173, 2.447], [7.679, 3.953, 9.661], [5.628, 5.807, 4.434], [0.568, 10.255, 2.914], [9.743, 10.056, 7.645], [2.462, 11.559, 7.727], [10.831, 4.679, 9.211], [6.539, 6.364, 1.187], [8.785, 7.007, 6.457], [7.416, 0.551, 8.267], [9.886, 7.374, 8.763], [2.478, 1.324, 10.619], [6.083, 0.055, 5.089], [8.87, 0.731, 5.83], [4.349, 2.08, 0.8], [0.973, 10.26, 5.552], [1.949, 2.856, 2.506]], "Ti": [[2.349, 4.635, 1.877], [9.917, 8.36, 6.748], [1.59, 0.375, 9.302], [8.698, 3.927, 3.18], [1.718, 0.37, 5.883], [11.023, 10.059, 1.492], [5.432, 8.587, 9.622], [8.413, 7.544, 9.849], [5.924, 4.191, 5.593], [2.127, 9.732, 4.003]]}}, "structure_relaxed_by_dft": {"cubic_cell_side_angstrom": 11.497, "positions_angstrom": {"Ba": [[2.517, 8.848, 7.616], [10.93, 6.503, 4.199], [4.636, 11.219, 11.184], [7.443, 8.759, 1.589], [10.805, 5.319, 0.305], [2.491, 7.894, 0.276], [6.464, 7.91, 5.77]], "Hf": [[7.148, 4.689, 0.118], [3.233, 2.568, 4.168], [5.823, 1.873, 2.143], [10.884, 2.625, 9.418], [7.078, 2.008, 9.658], [9.302, 0.499, 7.815], [2.431, 3.406, 7.209], [0.24, 6.113, 8.169], [4.933, 10.6, 3.543], [11.019, 3.071, 5.684], [3.745, 3.08, 10.664], [7.236, 1.677, 5.02], [5.296, 5.576, 2.469]], "La": [[10.349, 10.978, 4.521], [4.998, 0.512, 7.298], [4.707, 5.619, 8.433], [1.963, 0.853, 1.61], [9.29, 1.431, 0.822], [11.012, 9.345, 9.842], [8.614, 4.796, 7.526], [3.039, 6.114, 5.087]], "O": [[2.343, 4.279, 0.008], [4.068, 1.082, 3.069], [6.268, 3.923, 1.909], [11.258, 11.235, 0.303], [7.816, 1.875, 3.032], [11.049, 2.649, 11.366], [9.398, 10.634, 2.254], [5.125, 1.581, 9.504], [9.126, 1.486, 9.802], [6.355, 2.527, 6.656], [1.771, 0.893, 4.093], [3.61, 4.437, 3.355], [1.995, 5.411, 7.453], [4.949, 9.994, 8.573], [3.193, 1.751, 6.105], [0.908, 7.34, 9.556], [3.617, 6.155, 1.625], [8.469, 6.163, 10.942], [7.778, 3.806, 4.938], [8.721, 9.057, 10.563], [5.663, 8.965, 11.228], [3.935, 7.527, 9.582], [9.83, 2.573, 7.478], [10.234, 3.27, 3.873], [0.055, 1.101, 6.074], [4.178, 7.171, 6.645], [11.129, 8.39, 0.633], [3.672, 3.583, 8.712], [6.739, 7.408, 8.842], [5.742, 8.822, 3.505], [9.775, 8.863, 4.942], [1.139, 2.476, 8.407], [1.941, 7.94, 4.063], [0.968, 5.624, 2.25], [6.449, 5.277, 6.929], [1.792, 10.206, 9.968], [8.85, 5.661, 3.078], [5.28, 4.407, 10.78], [6.054, 11.322, 1.978], [8.765, 3.783, 1.175], [5.459, 2.722, 4.17], [11.217, 0.351, 8.963], [7.016, 1.792, 0.144], [3.459, 10.342, 5.08], [4.082, 4.185, 6.072], [10.796, 4.904, 6.453], [1.452, 3.576, 5.321], [0.101, 7.611, 6.749], [3.188, 10.108, 2.377], [7.611, 3.924, 9.594], [5.605, 5.796, 4.431], [0.593, 10.323, 2.82], [9.693, 9.983, 7.58], [2.442, 11.485, 7.686], [10.769, 4.64, 9.216], [6.509, 6.348, 1.125], [8.76, 6.937, 6.401], [7.368, 0.491, 8.248], [9.829, 7.299, 8.706], [2.426, 1.329, 10.6], [6.058, 0.032, 5.067], [8.844, 0.753, 5.809], [4.322, 2.08, 0.799], [0.943, 10.193, 5.468], [1.946, 2.875, 2.475]], "Ti": [[2.36, 4.645, 1.829], [9.887, 8.299, 6.683], [1.577, 0.37, 9.262], [8.624, 3.942, 3.147], [1.725, 0.346, 5.831], [10.91, 9.967, 1.485], [5.412, 8.544, 9.547], [8.36, 7.514, 9.785], [5.899, 4.202, 5.557], [2.099, 9.681, 3.92]]}}, "run_times": ["melt and quench on the learned potential PET-MAD-S 1.6 (with VASP's single points, to correct its pressure), 6 runs (98 to 103 atoms): 7,390 to 16,322 s each on 4 vCPUs (AMD EPYC).", "r²SCAN+rVV10 relaxation in VASP, 6 runs (98 to 103 atoms): 760 to 4,528 s each on 16 vCPUs (AMD EPYC, Intel Xeon).", "r²SCAN response to a field in VASP, 4 runs (98 to 103 atoms): 1,628 to 3,076 s each on 16 vCPUs (AMD EPYC, Intel Xeon).", "r²SCAN+rVV10 force constants in VASP, 4 runs (98 to 103 atoms): 680 to 1,403 s each on 16 vCPUs (AMD EPYC).", "r²SCAN+rVV10 elastic constants in VASP, 6 runs (98 to 103 atoms): 1,383 to 3,405 s each on 16 vCPUs (AMD EPYC, Intel Xeon).", "HSE06 levels in VASP, 4 runs (98 to 103 atoms): 306 to 598 s each on 16 vCPUs (AMD EPYC, Intel Xeon).", "r²SCAN optical spectrum in VASP, 4 runs (98 to 103 atoms): 1,056 to 1,752 s each on 16 vCPUs (AMD EPYC)."]}